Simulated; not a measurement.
{"material": "amorphous SiO₂/largely crystalline HfO₂ with an oxide layer of 75% W and 25% Nb", "family": "dipole layers between amorphous silica and largely crystalline hafnia", "design": {"dopant": "W", "codopant": "Nb", "share": 25}, "added_cations_1e14_per_cm2": {"Nb": 1.81, "W": 5.44}, "method": "Learned potentials made this structure. NEP89 quenched the two films, and PET-MAD relaxed them, and then, with every mass set to 25 u, melted the middle of the stack at 5000 K, held it at 3200 K for 4.5 ps, cooled it to 1400 K in 9 ps and then to 100 K, and relaxed it. r²SCAN at 500 eV (PAW, Γ point, dipole correction) then relaxed it for up to 12 steps, towards 0.12 eV/Å. Atoms tagged 0 stayed where the potentials put them, and those tagged 2 moved as one body. The undoped stacks' and crystalline oxides' values were calculated beforehand in the DFT code, with the same PAW files. A threshold shift is the vacuum step of a blank, which is the same stack with a layer of HfO₂, less this stack's.", "check_against_measurements": "This method missed its check: for six elements, differences between mean shifts were 0.32 V off, where 0.25 was allowed and predicting no change gives 0.44. That supports a large change's direction, and not its size. The other quantities are unchecked. No measured shift was compared for Nb. No measured shift was compared for W.", "limits": "There is no silicon channel, gate metal or fixed charge, and the layer was put at the interface by hand. The potentials have no explicit long-range electrostatics. PET-MAD's energies favour large dipoles more than r²SCAN's do, so it probably exaggerates differences between layers. The slab's free faces can set its gap. The melt's height is fixed by an assumed volume for each oxide, which the added thickness mostly repeats.", "note": "This is one small glass. Its step scatters from glass to glass by 0.6 to 1.2 V, depending on the layer, so only the mean of many is a prediction. A state's shares are as the DFT code divides it among the atoms, and another division would give other shares.", "zero_of_the_shifts": "The blank only adds HfO₂ to HfO₂, which should shift nothing, yet its vacuum step lies 0.26 ± 0.05 V from that of the stack with no layer, for an unknown cause. So the zero of these shifts is unsure by about that much, and those from the blank were mostly more negative than the measured ones. This layer's mean shift is negative from the blank and positive from the stack with no layer, so the calculation doesn't show which way it moves a threshold.", "threshold_shift_of_all_cells_V": {"mean": -0.154, "standard_error": 0.077, "cells": 127, "mean_from_the_stack_with_no_layer": 0.11}, "r2SCAN": {"vacuum_step_hafnia_less_silica_eV": -1.702, "slab_gap_eV": 3.099, "highest_filled_state_shares": {"Si": 0.03, "O": 0.96, "Hf": 0.0, "W": 0.01, "Nb": 0.0}, "lowest_empty_state_shares": {"Si": 0.01, "O": 0.36, "Hf": 0.02, "W": 0.55, "Nb": 0.06}, "threshold_shift_V": -0.163, "largest_force_left_eV_per_angstrom": 0.263, "dopants": {"Nb": {"effective_coordination_number": 4.9, "oxygen_bond_angstrom": 1.926, "share_of_its_oxygens_on_Si": 0.0, "share_of_its_oxygens_on_Hf": 0.55}, "W": {"effective_coordination_number": 4.37, "oxygen_bond_angstrom": 1.82, "share_of_its_oxygens_on_Si": 0.16, "share_of_its_oxygens_on_Hf": 0.4}}, "Si_O_Si_bridges": 46, "oxygens_on_one_Si": 5, "O_O_bonds": 0}, "structure_from_the_learned_potentials": {"cell_angstrom": [10.5, 10.5, 31.0], "elements": "Si O O O O Si O Si O O O O O O O O Si O O O O Si Si O Si Si Si Si O O O O O O O O O Si O O O Si Si O O O Si O Si Si Si Si O O Si O O O O O O O Si Si O O Si Si O Si O O O O O O O Hf O O O O O O Hf Hf Hf Hf Hf Hf Hf O O Hf Hf Hf Hf Hf Hf Hf Hf Hf Hf O O O O O Hf O O O Hf O O Hf O O O O O O O O O O O O O Hf O O Hf O O O O O Hf O O O O O O O O O W O Nb O O O O O W O O Nb W O O O O O O W O O W O O O W", "tags": "0000011001100101111111111000100010000001101111100111010010010100111111102211121211121211122221211111122122122111212211122212221222112222111221121111111111111111111111111111111", "positions_angstrom": [[9.438, 1.567, 7.56], [3.667, 6.087, 7.719], [10.252, 8.343, 5.939], [7.912, 2.169, 7.713], [0.241, 3.894, 8.841], [1.006, 8.095, 12.069], [9.816, 7.34, 16.131], [0.986, 3.529, 7.468], [6.335, 0.138, 7.474], [6.834, 5.303, 11.658], [4.682, 10.11, 11.148], [3.45, 8.221, 9.243], [4.907, 9.695, 5.582], [1.461, 2.082, 11.038], [9.073, 8.654, 8.439], [3.13, 2.212, 13.181], [0.339, 5.201, 12.544], [7.216, 0.372, 11.277], [0.578, 5.128, 10.946], [5.323, 7.614, 11.818], [2.618, 8.411, 11.821], [6.39, 6.733, 10.936], [8.45, 1.084, 12.045], [0.924, 6.674, 12.865], [9.982, 4.865, 9.803], [6.342, 1.71, 7.83], [2.511, 9.424, 8.652], [1.383, 8.343, 6.143], [0.39, 9.206, 13.04], [2.467, 2.821, 7.59], [5.47, 8.047, 7.523], [5.261, 2.635, 7.013], [8.044, 2.673, 12.301], [9.355, 0.16, 6.779], [1.267, 4.969, 6.794], [10.402, 2.577, 6.704], [9.43, 6.233, 9.179], [3.481, 10.419, 5.994], [10.253, 1.352, 8.954], [1.675, 10.294, 9.773], [5.509, 6.458, 9.578], [2.72, 5.62, 6.473], [4.721, 2.164, 13.423], [8.682, 4.064, 10.317], [5.802, 1.601, 9.411], [3.859, 8.266, 16.319], [1.625, 2.34, 12.647], [7.583, 8.795, 6.194], [6.082, 9.27, 6.659], [5.724, 0.876, 10.877], [4.213, 8.795, 12.056], [9.192, 7.713, 9.774], [2.229, 6.995, 5.709], [9.795, 0.659, 11.209], [9.071, 9.065, 6.85], [2.196, 9.582, 5.424], [0.706, 1.258, 13.36], [1.453, 8.596, 7.749], [3.56, 4.339, 5.806], [7.756, 7.604, 10.59], [3.37, 10.364, 7.635], [10.484, 8.07, 10.747], [4.518, 7.212, 8.532], [3.714, 2.834, 6.493], [8.764, 0.376, 13.473], [9.235, 4.985, 12.742], [10.316, 10.483, 13.844], [8.103, 4.248, 11.817], [5.127, 0.95, 14.443], [0.58, 0.942, 10.25], [5.331, 2.031, 11.942], [3.457, 1.497, 5.563], [0.17, 9.888, 23.549], [3.675, 2.114, 23.758], [1.963, 5.655, 20.818], [1.735, 4.313, 17.296], [7.619, 0.982, 21.173], [7.173, 0.642, 25.138], [5.547, 3.551, 21.874], [7.169, 9.888, 23.551], [3.556, 0.714, 20.357], [7.229, 7.556, 20.644], [1.935, 3.295, 21.948], [5.421, 7.049, 25.569], [6.71, 5.932, 21.789], [3.673, 0.641, 25.137], [0.239, 8.057, 17.782], [7.209, 2.841, 20.706], [1.76, 2.094, 20.102], [1.921, 8.48, 24.034], [8.922, 3.233, 24.054], [8.92, 4.607, 25.523], [1.923, 1.792, 25.573], [8.591, 6.587, 19.536], [5.422, 8.479, 24.034], [0.164, 9.4, 21.285], [1.203, 0.705, 16.694], [4.349, 1.658, 18.55], [7.16, 9.617, 21.308], [3.716, 4.512, 21.394], [3.668, 9.394, 21.064], [7.171, 5.899, 25.148], [3.671, 5.899, 25.148], [3.426, 3.371, 19.769], [8.921, 7.048, 25.569], [5.42, 9.853, 25.501], [1.96, 8.673, 21.821], [1.919, 4.607, 25.522], [5.423, 3.231, 24.054], [2.882, 0.094, 15.583], [9.434, 6.072, 21.278], [5.374, 8.922, 21.932], [0.171, 5.898, 25.147], [3.188, 4.685, 15.011], [3.67, 4.639, 23.569], [0.172, 0.642, 25.137], [8.972, 3.37, 21.922], [9.334, 3.869, 16.389], [8.364, 8.7, 17.885], [0.17, 4.64, 23.567], [5.421, 4.607, 25.522], [7.172, 4.641, 23.568], [3.696, 8.448, 19.306], [0.172, 2.117, 23.758], [8.924, 9.852, 25.502], [1.92, 7.048, 25.567], [0.524, 0.685, 20.72], [3.672, 7.362, 23.752], [0.171, 7.362, 23.75], [8.922, 8.478, 24.034], [4.876, 0.162, 17.254], [8.554, 3.044, 19.142], [1.924, 3.231, 24.054], [8.923, 1.791, 25.576], [7.171, 7.362, 23.751], [7.174, 2.117, 23.759], [10.499, 6.078, 18.69], [7.537, 0.77, 17.221], [0.053, 4.508, 21.489], [5.424, 1.791, 25.576], [1.923, 9.854, 25.502], [4.841, 6.157, 21.533], [8.896, 8.893, 22.009], [3.667, 9.887, 23.549], [7.303, 4.998, 20.214], [5.018, 5.734, 16.546], [8.087, 5.918, 17.638], [1.279, 9.64, 17.857], [6.875, 9.635, 17.635], [10.061, 8.329, 19.703], [8.519, 2.497, 17.454], [6.006, 2.355, 19.218], [6.359, 9.918, 19.377], [10.463, 10.268, 15.41], [0.655, 3.734, 19.678], [1.188, 3.883, 13.115], [8.95, 5.722, 16.057], [2.028, 7.025, 17.762], [5.301, 3.516, 14.139], [1.788, 5.383, 18.923], [1.588, 4.187, 15.518], [3.788, 5.76, 18.826], [4.324, 9.108, 13.676], [0.262, 5.324, 15.023], [2.267, 1.63, 18.222], [7.701, 5.816, 14.903], [6.28, 9.254, 15.868], [4.506, 9.897, 15.376], [10.059, 1.547, 17.515], [4.207, 2.992, 16.91], [5.208, 4.081, 15.946], [5.842, 7.808, 18.003], [6.771, 3.477, 16.526], [1.403, 2.437, 15.468], [4.139, 7.339, 17.901]]}, "structure_after_r2SCAN": {"cell_angstrom": [10.5, 10.5, 31.0], "elements": "Si O O O O Si O Si O O O O O O O O Si O O O O Si Si O Si Si Si Si O O O O O O O O O Si O O O Si Si O O O Si O Si Si Si Si O O Si O O O O O O O Si Si O O Si Si O Si O O O O O O O Hf O O O O O O Hf Hf Hf Hf Hf Hf Hf O O Hf Hf Hf Hf Hf Hf Hf Hf Hf Hf O O O O O Hf O O O Hf O O Hf O O O O O O O O O O O O O Hf O O Hf O O O O O Hf O O O O O O O O O W O Nb O O O O O W O O Nb W O O O O O O W O O W O O O W", "tags": "0000011001100101111111111000100010000001101111100111010010010100111111102211121211121211122221211111122122122111212211122212221222112222111221121111111111111111111111111111111", "positions_angstrom": [[9.438, 1.567, 7.56], [3.667, 6.087, 7.719], [10.252, 8.343, 5.939], [7.912, 2.169, 7.713], [0.241, 3.894, 8.841], [0.996, 8.189, 12.01], [9.865, 7.654, 15.862], [0.986, 3.529, 7.468], [6.335, 0.138, 7.474], [6.741, 5.313, 11.62], [4.673, 10.175, 11.064], [3.45, 8.221, 9.243], [4.907, 9.695, 5.582], [1.399, 2.062, 11.088], [9.073, 8.654, 8.439], [3.1, 2.369, 13.119], [0.209, 5.305, 12.654], [7.183, 0.399, 11.365], [0.454, 5.1, 11.026], [5.297, 7.698, 11.83], [2.601, 8.537, 11.76], [6.353, 6.773, 10.948], [8.445, 1.109, 12.094], [0.974, 6.753, 12.705], [9.952, 4.848, 9.818], [6.342, 1.71, 7.83], [2.511, 9.424, 8.652], [1.383, 8.343, 6.143], [0.419, 9.266, 13.068], [2.467, 2.821, 7.59], [5.47, 8.047, 7.523], [5.261, 2.635, 7.013], [8.027, 2.698, 12.306], [9.355, 0.16, 6.779], [1.267, 4.969, 6.794], [10.402, 2.577, 6.704], [9.43, 6.233, 9.179], [3.481, 10.419, 5.994], [10.253, 1.352, 8.954], [1.668, 10.306, 9.765], [5.481, 6.481, 9.598], [2.72, 5.62, 6.473], [4.687, 2.41, 13.277], [8.607, 4.057, 10.263], [5.84, 1.619, 9.398], [3.684, 8.674, 16.2], [1.562, 2.4, 12.671], [7.583, 8.795, 6.194], [6.082, 9.27, 6.659], [5.731, 0.921, 10.857], [4.186, 8.893, 11.988], [9.171, 7.712, 9.769], [2.229, 6.995, 5.709], [9.774, 0.669, 11.242], [9.071, 9.065, 6.85], [2.196, 9.582, 5.424], [0.734, 1.312, 13.524], [1.453, 8.596, 7.749], [3.56, 4.339, 5.806], [7.732, 7.611, 10.585], [3.37, 10.364, 7.635], [10.43, 8.178, 10.731], [4.518, 7.212, 8.532], [3.714, 2.834, 6.493], [8.797, 0.422, 13.538], [9.085, 5.063, 12.674], [10.338, 10.503, 13.917], [8.021, 4.266, 11.758], [5.107, 1.267, 14.369], [0.554, 0.93, 10.259], [5.291, 2.137, 11.826], [3.457, 1.497, 5.563], [-0.057, 10.553, 23.387], [3.447, 2.779, 23.595], [1.806, 6.288, 20.552], [1.63, 5.08, 17.007], [7.376, 1.6, 21.056], [6.946, 1.306, 24.975], [5.371, 4.216, 21.7], [6.942, 10.552, 23.388], [3.408, 1.366, 20.233], [7.056, 8.135, 20.525], [1.728, 3.94, 21.772], [5.194, 7.713, 25.406], [6.478, 6.503, 21.593], [3.445, 1.305, 24.974], [-0.024, 8.792, 17.483], [7.027, 3.437, 20.51], [1.625, 2.732, 19.922], [1.694, 9.144, 23.871], [8.695, 3.897, 23.891], [8.693, 5.271, 25.36], [1.696, 2.456, 25.411], [8.367, 7.211, 19.309], [5.195, 9.143, 23.871], [-0.055, 10.01, 21.021], [1.137, 1.157, 16.62], [4.228, 2.183, 18.355], [6.958, 10.218, 21.148], [3.5, 5.134, 21.206], [3.421, 10.122, 21.075], [6.944, 6.563, 24.985], [3.444, 6.564, 24.985], [3.324, 3.939, 19.631], [8.694, 7.712, 25.406], [5.193, 10.518, 25.338], [1.7, 9.305, 21.681], [1.692, 5.271, 25.36], [5.196, 3.895, 23.892], [2.768, 0.504, 15.458], [9.345, 6.687, 20.979], [5.164, 9.559, 21.778], [-0.056, 6.562, 24.984], [3.128, 5.012, 14.718], [3.442, 5.303, 23.406], [-0.055, 1.306, 24.974], [8.749, 4.021, 21.758], [9.358, 4.421, 16.384], [8.233, 9.188, 17.529], [-0.057, 5.304, 23.404], [5.194, 5.271, 25.359], [6.945, 5.305, 23.405], [3.509, 9.136, 19.325], [-0.055, 2.782, 23.595], [8.697, 10.516, 25.339], [1.693, 7.712, 25.404], [0.406, 1.319, 20.58], [3.445, 8.027, 23.589], [-0.057, 8.026, 23.587], [8.695, 9.142, 23.871], [4.746, 0.571, 17.153], [8.449, 3.472, 18.994], [1.696, 3.895, 23.891], [8.695, 2.455, 25.413], [6.944, 8.026, 23.588], [6.946, 2.781, 23.596], [10.248, 6.723, 18.409], [7.388, 1.254, 16.959], [-0.147, 5.097, 21.303], [5.197, 2.456, 25.413], [1.696, 10.518, 25.339], [4.625, 6.776, 21.3], [8.712, 9.55, 21.838], [3.44, 10.552, 23.386], [7.147, 5.597, 20.016], [5.121, 6.107, 16.076], [7.849, 6.488, 17.407], [1.116, 10.26, 17.966], [6.728, 10.156, 17.426], [9.767, 8.977, 19.45], [8.385, 3.001, 17.277], [5.878, 2.903, 19.0], [6.36, 10.469, 19.189], [10.498, 10.259, 15.523], [0.481, 4.356, 19.468], [1.104, 3.926, 13.101], [8.826, 6.179, 15.924], [1.791, 7.781, 17.759], [5.257, 3.822, 13.854], [1.512, 6.066, 18.678], [1.528, 4.599, 15.276], [3.629, 6.361, 18.511], [4.234, 9.379, 13.582], [0.119, 5.539, 14.553], [2.141, 2.219, 18.057], [7.675, 6.236, 14.667], [6.114, 9.634, 15.712], [4.364, 10.244, 15.221], [9.877, 1.97, 17.168], [4.171, 3.471, 16.741], [5.191, 4.449, 15.644], [5.646, 8.341, 17.927], [6.791, 3.874, 16.225], [1.399, 2.866, 15.468], [3.899, 8.046, 17.928]]}, "run_times": ["melt and quench of 2 cells with the learned potential PET-MAD, 64 runs (175 atoms): 2,221 to 6,387 s each on 4 vCPUs (AMD EPYC, Intel Xeon).", "r²SCAN relaxation, 128 runs (175 atoms): 112 to 1,471 s each on 16 vCPUs (AMD EPYC, Intel Xeon).", "HSE06 single point, 4 runs (175 atoms): 628 to 1,194 s each on 16 vCPUs (AMD EPYC, Intel Xeon)."]}